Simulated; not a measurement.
{"formula": "CaAl2Si2O7(OH)2·H2O", "space_group": "Pnma", "property": "spin–orbit splittings at the band edges", "method": {"name": "r²SCAN with spin–orbit coupling", "program": "dft", "known_error": "In our tests on 11 semiconductors with no atom heavier than tellurium, r²SCAN's split-off energies were typically 5% under the measured ones (in Carrier and Wei, arXiv:cond-mat/0403409), while its gaps are usually too narrow, and its spin splittings have had only one test against measurement (Sakano et al., arXiv:1205.3005)."}, "notes": ["The bands, and so the gap, were made self-consistent with spin–orbit coupling, with no atom moved.", "The crystal has an inversion, which with time reversal keeps every level twofold, so no band's spins are split.", "The remaining notes are on the crystal's structure and ground state.", "The gap in r²SCAN is typically 20 to 30% too narrow, by our tests."], "structure": {"cell": {"a": 13.09, "b": 5.86, "c": 8.774}, "sites": [["Ca", "4c", 0.2486, 0.25, 0.0805], ["Al", "4a", 0, 0, 0], ["Al", "4b", 0, 0, 0.5], ["H", "4c", 0.1006, 0.25, 0.3198], ["H", "4c", 0.2167, 0.25, 0.4508], ["H", "4c", 0.3284, 0.25, 0.3801], ["H", "4c", 0.4716, 0.25, 0.2815], ["Si", "4c", 0.1345, 0.25, 0.7278], ["Si", "4c", 0.3685, 0.25, 0.73], ["O", "4c", 0.0395, 0.25, 0.3804], ["O", "4c", 0.0657, 0.25, 0.8847], ["O", "4c", 0.2537, 0.25, 0.3558], ["O", "4c", 0.2513, 0.25, 0.7994], ["O", "4c", 0.4374, 0.25, 0.8868], ["O", "4c", 0.4493, 0.25, 0.3887], ["O", "8d", 0.1157, 0.5219, 0.1288], ["O", "8d", 0.1208, 0.0266, 0.6211]], "relaxed_in": "r²SCAN", "starting_structure": "a measured one from the Crystallography Open Database"}, "values": {"r²SCAN_gap_without_the_coupling_eV": 6.0, "r²SCAN_gap_with_the_coupling_eV": 6.0, "valence_top_at": "Γ", "conduction_bottom_at": "Γ", "valence_spin_splitting_meV": 0, "valence_spin_splitting_coefficient_α_eV_Å": 0, "conduction_spin_splitting_meV": 0, "conduction_spin_splitting_coefficient_α_eV_Å": 0}, "ground_state": {"method": "r²SCAN", "program": "dft", "energy_above_hull_meV_per_atom": 0, "magnetic_order": "none"}, "notes_on_the_results": {"notes": ["Without the coupling, neither edge is a threefold level that lies clear of the other bands, so no split-off energy is given."]}, "run_times": {"this_property": ["r²SCAN+SOC single point with band energies (76 atoms, 16 k-points, with a search for the band edges over many further k-points): 45 s on 16 vCPUs (AMD EPYC)."]}}